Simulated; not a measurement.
{"formula": "Li2TlPuCl8", "space_group": "Cmmm", "property": "band gap", "method": {"name": "HSE06, without phonons or spin–orbit coupling", "program": "dft", "known_error": "We have no test on such magnets, and in our tests on four magnetic dioxides of actinides HSE06 missed the measured gap by 0.3 eV on average."}, "notes": ["The least direct gap is taken within one spin.", "Spin–orbit coupling, which is left out, may narrow this gap.", "In our tests on 202 insulators with thallium, it took 0.15 eV off the gap in the median, and up to 1.0.", "HSE06 with spin–orbit coupling isn't set up here for magnets.", "Coordinates of k are in the reciprocal axes of the conventional cell.", "The remaining notes are on the crystal's structure and ground state.", "A partly filled 5f shell has several states in r²SCAN, and a calculation can end in one that is up to 0.1 eV per atom above the lowest, with another gap and another ranking of the magnetic orders.", "r²SCAN puts the filled 5f levels of plutonium too high and the empty ones too low, so the real gap may be much wider than r²SCAN's, as it was by 1.5 to 2 eV in our tests of three dioxides.", "r²SCAN+rVV10 can choose the wrong magnetic order, or give one to a crystal that really has none."], "caution": "The crystal's structure or ground state is in some doubt; see the notes after the results.", "structure": {"cell": {"a": 8.431, "b": 8.659, "c": 8.161}, "sites": [["Li", "4k", 0, 0, 0.2563], ["Tl", "2b", 0.5, 0, 0], ["Pu", "2c", 0.5, 0, 0.5], ["Cl", "4g", 0.2018, 0, 0], ["Cl", "4h", 0.1866, 0, 0.5], ["Cl", "8n", 0, 0.2934, 0.2433]], "relaxed_in": "r²SCAN+rVV10", "starting_structure": "a calculated one from the Alexandria database"}, "values": {"band_gap_eV": 1.83, "gap_type": "indirect, but nearly direct", "valence_top_at": "zone-boundary point k = (0.5, 0.5, 0)", "conduction_bottom_at": "Γ", "least_direct_gap_eV": 1.85, "least_direct_gap_at": "Γ", "band_gap_with_spin_orbit_eV": null}, "ground_state": {"method": "r²SCAN+rVV10", "program": "dft", "energy_above_hull_meV_per_atom": 67, "band_gap_eV": 0.12, "band_gap_with_spin_orbit_eV": 0.0, "magnetic_order": "ferromagnetic", "kind_of_order_is_decided_in_this_method": false}, "notes_on_the_results": {"notes": ["Both edges belong to the majority spin.", "The remaining notes are on the crystal's structure and ground state.", "The ground state's moments on plutonium are the spins alone, without the orbital moments that spin–orbit coupling brings. The real moments on plutonium, and their order, may be quite different, or they may vanish.", "The magnetic order is undecided, since the lowest states are too close to rank with confidence.", "The magnetic order is in doubt, since the runs that ranked the orders may have filled the orbitals differently."]}, "run_times": {"this_property": ["HSE06 single point with band energies, 2 runs (12 atoms, 32 k-points, bands at 2 k-points, spin-polarised): 78 s to 2.6 min each on 16 vCPUs.", "PBEsol+U single point, 2 runs (12 atoms, 8 k-points, spin-polarised): 4 s each on 4 vCPUs (AMD EPYC).", "PBEsol+U search for the lowest filling of the orbitals (12 atoms, 8 k-points, spin-polarised, light settings): 15 s on 4 vCPUs (AMD EPYC).", "Together these used 64 vCPU-minutes."]}}